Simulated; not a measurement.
{"formula": "Th5Pb4", "space_group": "P6_3/mcm", "property": "vacancy", "of": {"defect": "Pb vacancy", "site": ["Pb", "2b", 0, 0, 0], "charge": 0}, "method": {"name": "r²SCAN supercell, relaxed in a fixed cell", "program": "dft", "known_error": "In 25 pure metals the vacancy's energy was 0.3 eV from the measured one on average and up to 1.1 eV off; no alloy or metallic compound was checked, and of magnetic compounds only two oxides, whose O vacancies were 0.3 and 0.9 eV too high."}, "notes": ["It is in a supercell of 54 atoms that repeats every 9.8 Å.", "Its cell was run without spin, so no moment was looked for.", "In the compound the chemical potential of Pb is at most its element's, and wherever it is lower, the vacancy costs less by as much.", "An element's sites are numbered in the order in which the structure lists them.", "The values leave out spin–orbit coupling."], "caution": "The crystal's structure or ground state is in some doubt; see the notes after the results.", "values": {"formation_energy_with_its_atom_put_in_its_element_eV": 1.53, "the_same_with_no_atom_moved_eV": 1.6, "element_as": "fcc Pb (space group Fm-3m)", "change_of_net_moment_muB": null}, "structure": {"cell": {"a": 9.833, "c": 6.643}, "sites": [["Th", "4d", "1/3", "2/3", 0], ["Th", "6g", 0.2796, 0, 0.25], ["Pb", "2b", 0, 0, 0], ["Pb", "6g", 0.6192, 0, 0.25]], "relaxed_in": "r²SCAN", "starting_structure": "a calculated one from the Materials Project"}, "ground_state": {"method": "r²SCAN", "program": "dft", "energy_above_hull_meV_per_atom": 0, "magnetic_order": "none"}, "notes_on_the_results": {"notes": ["Of the sites that DFT relaxed, the cheapest is Pb1. The energy with no atom moved is rough, since it adds the gain by relaxing as found on the relaxation's coarser k-points.", "Relaxing moves the nearest atoms: 6 Th by 0.06 Å inwards; 2 Pb by 0.05 Å inwards.", "The final run's finer k-points lowered the vacancy's energy by 0.15 eV, which is included. A learned potential (PET-OMat) gave DFT its first guess, and found no other low minimum by pushing the atoms around this vacancy. A further site was relaxed only with that potential, which puts Pb2 higher, though it can misrank them.", "The remaining notes are on the crystal's structure and ground state.", "Learned potentials relaxed some other structures of this formula and put them higher, and DFT didn't calculate them, so one may still be lower."]}, "run_times": {"this_property": ["The learned potential PET-OMat, relaxations of a supercell with a vacancy (53 atoms, 2 defect positions): 23 s on 16 vCPUs (AMD EPYC).", "r²SCAN relaxation in a fixed cell, 2 runs (18 k-points): 43 s (54 atoms, 4 steps) and 47 s (53 atoms, 6 steps) on 16 vCPUs (Intel Xeon).", "r²SCAN single point, 3 runs: from 20 s (18 atoms, 324 k-points) to 97 s (53 atoms, 108 k-points) on 16 vCPUs (Intel Xeon), summing to 2.3 min.", "r²SCAN single point (18 atoms, 54 k-points): 31 s on 4 vCPUs (Intel Xeon).", "Together these used 69 vCPU-minutes.", "Its runs, timed or not, include those on the perfect crystal, but not any shared ones behind its element's energy."]}}